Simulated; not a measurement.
{"formula": "Mg3Sn2O7", "space_group": "Cmc2_1", "property": "second-order optical susceptibility", "method": {"name": "r²SCAN perturbation theory to third order, for the electrons at low frequency with the ions held", "program": "The DFT code, with our own scripts for the figures over directions", "known_error": "In our tests on 17 crystals with gaps over 1.5 eV in r²SCAN, a main entry was typically 15% from the one measured with infrared light and at worst 3 times it, in NaNO₂, and small entries were far rougher."}, "notes": ["The response has local fields but no excitons, and keeps r²SCAN's own gap, which is about 3.3 eV on its k-mesh, though a mesh can miss the band edges.", "d is half of χ⁽²⁾, in Voigt's notation with x, y and z along a, b and c. Symmetry, and Kleinman's at low frequency, gives the entries that aren't listed, and all change sign in the inverted crystal.", "A powder's d is Kurtz and Perry's root mean square over orientations, which ignores phase matching. The largest d is a size, without its sign.", "Miller's ratio is the powder's d over the cube of the mean linear susceptibility.", "Where a cation has a lone pair, as Pb, Bi and Sn can, r²SCAN can greatly overstate the polar distortion, as it did in PbTiO₃ and Sn₂P₂S₆.", "The values leave out spin–orbit coupling.", "The remaining notes are on the crystal's structure and ground state.", "The gap in r²SCAN is typically 20 to 30% too narrow, by our tests."], "caution": "Some of these results are doubtful; see the notes after them.", "structure": {"cell": {"a": 18.393, "b": 5.312, "c": 5.421}, "sites": [["Mg", "4a", 0, 0.2394, 0], ["Mg", "8b", 0.2002, 0.2651, 0.0958], ["Sn", "8b", 0.1054, 0.2523, 0.5374], ["O", "4a", 0, 0.1225, 0.625], ["O", "8b", 0.077, 0.411, 0.2026], ["O", "8b", 0.1371, 0.0691, 0.8491], ["O", "8b", 0.2075, 0.3806, 0.4626]], "relaxed_in": "r²SCAN", "starting_structure": "a calculated one from the Alexandria database"}, "values": {"powder_d_pm_per_V": 0.68, "largest_d_with_pump_and_harmonic_polarised_alike_pm_per_V": 1.57, "light_polarised_for_that_d": "along c", "d_pm_per_V": {"d33": -1.57, "d31": 0.54, "d32": 0.03}, "refractive_indices_for_light_polarised": {"along a": 1.888, "along b": 1.906, "along c": 1.902}, "miller_ratio_pm_per_V": 0.038}, "ground_state": {"method": "r²SCAN", "program": "dft", "energy_above_hull_meV_per_atom": 70, "magnetic_order": "none"}, "notes_on_the_results": {"notes": ["A vibration at Γ is imaginary, at 88i cm⁻¹, so in r²SCAN the crystal would distort, unless zero-point motion or heat holds it. The values are for the structure as it stands."]}, "run_times": {"this_property": ["r²SCAN DFPT Raman tensors and χ⁽²⁾ with their ground state (24 atoms, 3×3×3 k-mesh, 5×5×5 k-mesh for the density and further k-points of its own for the field's response): 3.0 min on 16 vCPUs (AMD EPYC)."]}}